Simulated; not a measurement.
{"formula": "Hf2FePdCu2Al2", "space_group": "P-4m2", "property": "magnetic ground state among collinear orders", "method": {"name": "r²SCAN", "program": "dft", "known_error": "On metals of V to Ni other than oxides and halides in our tests, it told rightly whether a magnet has a net moment or is an antiferromagnet in 82 of 96, made strong magnets' net moments 14% too large on average, and gave moments to 13 of 22 that have no magnetic order. Its competing phases and elements may have used any of our builds. Put on one zero, their energies agreed within 0.13 meV per atom in nine of ten, but about one magnetic run in fifty ended in another state."}, "notes": ["The moments are spins alone, and a site's is that within a sphere whose radius is about 0.4 of its atom's shortest bond.", "The values with spin–orbit coupling rest on a further run, with no atom moved and the spins started along c. All the others leave it out.", "r²SCAN puts the magnetic metals Cr, Fe and Co too low in energy beside many of their compounds, so one that has been made can seem unstable, most of all where that element is among its competing phases.", "Plain r²SCAN's moments in the antiferromagnetic metals that we tested were about right where the measured ones are large, but 1 to 2 μB too high where those are about 2 μB or less. Plain r²SCAN also gives moments, small or large, to many metals that have no magnetic order."], "caution": "Some of these results are doubtful; see the notes after them.", "values": {"magnetic_order": "antiferromagnetic", "kind_of_order_is_decided_in_this_method": true, "net_moment_μB_per_formula_unit": 0.0, "site_moments_μB": {"Fe": [1.94, -1.94]}, "with_spin_orbit": {"sizes_of_spin_moments_μB": {"Fe": 1.93}}, "without_it_on_the_same_k_points": {"sizes_of_spin_moments_μB": {"Fe": 1.93}}, "list_of_orders": [{"order": "the ground state's order (spins opposed in all of the Fe–Fe pairs at 4.38 Å and none at 6.25 Å)", "energy_meV_per_magnetic_atom": -64}, {"order": "spins opposed in all of the Fe–Fe pairs at 4.38 Å and all at 6.25 Å", "energy_meV_per_magnetic_atom": -57}, {"order": "spins opposed in none of the Fe–Fe pairs at 4.38 Å and all at 6.25 Å", "energy_meV_per_magnetic_atom": -0.8}, {"order": "spins opposed in half of the Fe–Fe pairs at 4.38 Å and none at 6.25 Å", "energy_meV_per_magnetic_atom": -0.8}, {"order": "parallel spins", "energy_meV_per_magnetic_atom": 0}]}, "structure": {"cell": {"a": 4.384, "c": 6.248}, "sites": [["Hf", "2g", 0, 0.5, 0.244], ["Fe", "1a", 0, 0, 0], ["Pd", "1c", 0.5, 0.5, 0.5], ["Cu", "1b", 0.5, 0.5, 0], ["Cu", "1d", 0, 0, 0.5], ["Al", "2g", 0, 0.5, 0.7609]], "relaxed_in": "r²SCAN", "starting_structure": "a calculated one from the Open Quantum Materials Database"}, "ground_state": {"method": "r²SCAN", "program": "dft", "energy_above_hull_meV_per_atom": 58}, "notes_on_the_results": {"notes": ["By their coarse meshes of k-points, the list's energies can be several meV off.", "Spins are opposed in all of the Fe–Fe pairs at 4.38 Å and in none at 6.20 Å. The spins form alternating (110) layers, 3.1 Å apart.", "This is the lowest state found from 11 collinear starts. The list's distances and energies, per Fe, are from rougher runs with fewer k-points, on the structure relaxed from parallel spins. With the full k-points, and relaxed only where that promised a gain, this state lies 66 meV per Fe below parallel spins. Relaxing this order promised next to no gain, so its structure is the one to which the parallel start relaxed. The list leaves out further states, from +23 up."]}}